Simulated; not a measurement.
{"series": "Loss of an alkene from NEt2 in M(NEt2)3, in the gas", "what_changes": "the central atom, M", "about": "These values are gathered from the members' own records, and the series may have further members that aren't given here. A pair of members is compared in the methods that have both. The methods disagree on it if two put it in opposite orders, each by more than any stated margin, and it's otherwise too close to tell if one is within that margin. Signs are counted likewise. A percentage is null where the mean size is within the margin. Agreement between methods doesn't show that they're right.", "quantities": [{"quantity": "the reaction's enthalpy at 298 K, in kJ/mol", "methods_and_checks": ["Single points, in Gaussian bases, on PBE0-D3(BJ) structures, with shared vibrational and spin–orbit terms. CCSD(T) is in a triple-zeta basis, with MP2's correction to quadruple zeta. A member may never have been made. The check that follows covers only the members that are marked as within it. On 16 measured enthalpies of reductive elimination (of H2, CH4, SiH4 or a halogen, mostly from groups 13 and 14), ωB97M-V is off by a mean of 11 kJ/mol (3.7%), and passes the marks that were set beforehand."], "members": [{"member": "Y(NEt2)3", "ωB97M-V": 86.2, "PBE0-D3(BJ)": 100.7, "r²SCAN-D4": 92.2, "ωB97M(2)": 87.5, "CCSD(T)": 82.6}, {"member": "La(NEt2)3", "ωB97M-V": 81.8, "PBE0-D3(BJ)": 95.2, "r²SCAN-D4": 86.4, "ωB97M(2)": 84.6, "CCSD(T)": 79.7}, {"member": "Lu(NEt2)3", "ωB97M-V": 83.4, "PBE0-D3(BJ)": 97.7, "r²SCAN-D4": 89.8, "ωB97M(2)": 86.3}, {"member": "B(NEt2)3", "ωB97M-V": 73.1, "PBE0-D3(BJ)": 84.5, "r²SCAN-D4": 76.4, "ωB97M(2)": 75.4, "CCSD(T)": 70.3}, {"member": "Al(NEt2)3", "ωB97M-V": 71.1, "PBE0-D3(BJ)": 82.5, "r²SCAN-D4": 74.6, "ωB97M(2)": 73.3, "CCSD(T)": 68.6}, {"member": "Ga(NEt2)3", "ωB97M-V": 75.5, "PBE0-D3(BJ)": 88.2, "r²SCAN-D4": 80.0, "ωB97M(2)": 77.2, "CCSD(T)": 71.6}, {"member": "In(NEt2)3", "ωB97M-V": 77.4, "PBE0-D3(BJ)": 90.0, "r²SCAN-D4": 81.7, "ωB97M(2)": 78.1, "CCSD(T)": 72.3}, {"member": "P(NEt2)3", "ωB97M-V": 75.8, "PBE0-D3(BJ)": 86.2, "r²SCAN-D4": 77.4, "ωB97M(2)": 77.3, "CCSD(T)": 72.1}, {"member": "As(NEt2)3", "ωB97M-V": 74.2, "PBE0-D3(BJ)": 85.6, "r²SCAN-D4": 75.8, "ωB97M(2)": 75.6, "CCSD(T)": 70.7}, {"member": "Sb(NEt2)3", "ωB97M-V": 77.3, "PBE0-D3(BJ)": 89.3, "r²SCAN-D4": 79.4, "ωB97M(2)": 79.1, "CCSD(T)": 73.9}, {"member": "Bi(NEt2)3", "ωB97M-V": 74.6, "PBE0-D3(BJ)": 88.2, "r²SCAN-D4": 78.5, "ωB97M(2)": 77.6}], "agreement": {"margin": 4.0, "all methods": {"on_each_member's_sign": {"agree": 11, "disagree": 0}, "on_each_pair's_order": {"agree": 25, "disagree": 0, "too_close_to_tell": 30}}, "PBE0-D3(BJ) against ωB97M-V": {"on_each_member's_sign": {"agree": 11, "disagree": 0}, "on_each_pair's_order": {"agree": 30, "disagree": 0, "too_close_to_tell": 25}, "mean_difference": 12.5, "mean_absolute_difference_as_percent_of_the_mean_size": 16.2, "mean_absolute_difference_in_changes_between_members_as_percent_of_their_mean_size": 29.5}, "r²SCAN-D4 against ωB97M-V": {"on_each_member's_sign": {"agree": 11, "disagree": 0}, "on_each_pair's_order": {"agree": 29, "disagree": 0, "too_close_to_tell": 26}, "mean_difference": 3.8, "mean_absolute_difference_as_percent_of_the_mean_size": 4.9, "mean_absolute_difference_in_changes_between_members_as_percent_of_their_mean_size": 35.6}, "ωB97M(2) against ωB97M-V": {"on_each_member's_sign": {"agree": 11, "disagree": 0}, "on_each_pair's_order": {"agree": 26, "disagree": 0, "too_close_to_tell": 29}, "mean_difference": 1.96, "mean_absolute_difference_as_percent_of_the_mean_size": 2.5, "mean_absolute_difference_in_changes_between_members_as_percent_of_their_mean_size": 16.5}, "CCSD(T) against ωB97M-V": {"on_each_member's_sign": {"agree": 9, "disagree": 0}, "on_each_pair's_order": {"agree": 15, "disagree": 0, "too_close_to_tell": 21}, "mean_difference": -3.4, "mean_absolute_difference_as_percent_of_the_mean_size": 4.4, "mean_absolute_difference_in_changes_between_members_as_percent_of_their_mean_size": 19.2}}}, {"quantity": "the saddle point's enthalpy over the separate reactants at 298 K, in kJ/mol", "methods_and_checks": ["Single points, in Gaussian bases, on PBE0-D3(BJ) structures, with shared vibrational and spin–orbit terms. CCSD(T) is in a triple-zeta basis, with MP2's correction to quadruple zeta. A member may never have been made. The check that follows covers only the members that are marked as within it. A check on 9 measured activation energies (of β-hydride elimination from alkyls of B, Al and Ga, and of the decay of SiH4, Si2H6 and GeH4) missed its marks, as only 5 gave a saddle in PBE0. With ωB97M-V added for such saddles, 9 of the same cases give one, and ωB97M-V is off by a mean of 10 kJ/mol (6.3%), and most on Si2H6, whose saddle lies under its products. Its changes between like molecules are 83% off, and too few are clear for a verdict."], "members": [{"member": "B(NEt2)3", "ωB97M-V": 293.0, "PBE0-D3(BJ)": 290.9, "r²SCAN-D4": 285.9, "ωB97M(2)": 294.6, "CCSD(T)": 293.1}, {"member": "Ga(NEt2)3", "ωB97M-V": 268.0, "PBE0-D3(BJ)": 260.8, "r²SCAN-D4": 254.9, "ωB97M(2)": 268.9, "CCSD(T)": 267.4}, {"member": "In(NEt2)3", "ωB97M-V": 256.4, "PBE0-D3(BJ)": 243.6, "r²SCAN-D4": 233.6, "ωB97M(2)": 255.7, "CCSD(T)": 252.3}, {"member": "P(NEt2)3", "ωB97M-V": 285.0, "PBE0-D3(BJ)": 280.1, "r²SCAN-D4": 272.8, "ωB97M(2)": 284.9, "CCSD(T)": 283.3}, {"member": "As(NEt2)3", "ωB97M-V": 264.6, "PBE0-D3(BJ)": 256.4, "r²SCAN-D4": 251.1, "ωB97M(2)": 265.3, "CCSD(T)": 263.1}, {"member": "Sb(NEt2)3", "ωB97M-V": 260.9, "PBE0-D3(BJ)": 251.5, "r²SCAN-D4": 245.1, "ωB97M(2)": 261.5, "CCSD(T)": 258.2}, {"member": "Bi(NEt2)3", "ωB97M-V": 252.6, "PBE0-D3(BJ)": 239.2, "r²SCAN-D4": 230.4, "ωB97M(2)": 251.9}], "agreement": {"margin": 4.0, "all methods": {"on_each_member's_sign": {"agree": 7, "disagree": 0}, "on_each_pair's_order": {"agree": 18, "disagree": 0, "too_close_to_tell": 3}}, "PBE0-D3(BJ) against ωB97M-V": {"on_each_member's_sign": {"agree": 7, "disagree": 0}, "on_each_pair's_order": {"agree": 18, "disagree": 0, "too_close_to_tell": 3}, "mean_difference": -8.29, "mean_absolute_difference_as_percent_of_the_mean_size": 3.1, "mean_absolute_difference_in_changes_between_members_as_percent_of_their_mean_size": 28.0}, "r²SCAN-D4 against ωB97M-V": {"on_each_member's_sign": {"agree": 7, "disagree": 0}, "on_each_pair's_order": {"agree": 18, "disagree": 0, "too_close_to_tell": 3}, "mean_difference": -15.2, "mean_absolute_difference_as_percent_of_the_mean_size": 5.7, "mean_absolute_difference_in_changes_between_members_as_percent_of_their_mean_size": 37.6}, "ωB97M(2) against ωB97M-V": {"on_each_member's_sign": {"agree": 7, "disagree": 0}, "on_each_pair's_order": {"agree": 18, "disagree": 0, "too_close_to_tell": 3}, "mean_difference": 0.329, "mean_absolute_difference_as_percent_of_the_mean_size": 0.3, "mean_absolute_difference_in_changes_between_members_as_percent_of_their_mean_size": 5.9}, "CCSD(T) against ωB97M-V": {"on_each_member's_sign": {"agree": 6, "disagree": 0}, "on_each_pair's_order": {"agree": 13, "disagree": 0, "too_close_to_tell": 2}, "mean_difference": -1.75, "mean_absolute_difference_as_percent_of_the_mean_size": 0.7, "mean_absolute_difference_in_changes_between_members_as_percent_of_their_mean_size": 10.6}}}]}